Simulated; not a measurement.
{"formula": "Hf3CP2", "space_group": "P-3m1", "property": "plasma frequency and Fermi velocity", "method": {"name": "r²SCAN", "program": "The DFT code and BoltzTraP2 26.3.1", "known_error": "In our tests on 28 metals, its plasma frequencies missed the measured ones by 13% in the median and were mostly too high, most of all in the magnets Fe and FeSn, at 1.7 and 2.6 times the measured."}, "notes": ["BoltzTraP2 interpolated the bands from 619 irreducible k-points. The sums over the Fermi surface are at 300 K, without spin–orbit coupling. The plasma frequency is Drude's, unscreened. All electrons are taken to have one mean free path λ, which isn't calculated. Correlations that make electrons heavier are left out."], "structure": {"cell": {"a": 3.52, "c": 8.938}, "sites": [["Hf", "1a", 0, 0, 0], ["Hf", "2d", "1/3", "2/3", 0.3638], ["C", "1b", 0, 0, 0.5], ["P", "2d", "1/3", "2/3", 0.8235]], "relaxed_in": "r²SCAN", "starting_structure": "a calculated one from the Alexandria database"}, "values": {"plasma_frequency_eV": 5.08, "rms_fermi_velocity_1e5_m_per_s": 7.25, "resistivity_times_mean_free_path_1e-16_ohm_m2": 14.5, "lowest_plasma_frequency_eV": 4.76, "highest_plasma_frequency_eV": 5.23, "resistivity_times_mean_free_path_along_best_axis_1e-16_ohm_m2": 14.0, "resistivity_times_mean_free_path_along_worst_axis_1e-16_ohm_m2": 15.7}, "ground_state": {"method": "r²SCAN", "program": "dft", "energy_above_hull_meV_per_atom": 100, "magnetic_order": "none"}, "notes_on_the_results": {"notes": ["The plasma frequency is 5.23 eV in the ab plane and 4.76 along c, with a root mean square of 5.08. On their own k-mesh, these sums have 0.30 states per eV and atom at the Fermi level.", "The resistivity times λ is 14.0 × 10⁻¹⁶ Ω m² in the ab plane and 15.7 along c, with a harmonic mean of 14.5."]}, "run_times": {"this_property": ["r²SCAN single point with band energies, 4 runs (6 atoms, 605 k-points): from 10 s (bands at 96 k-points) to 18 s (bands at 320 k-points) on 4 vCPUs (AMD EPYC), summing to 56 s.", "r²SCAN single point with band energies (6 atoms, 605 k-points, bands at 619 k-points): 8 s on 16 vCPUs (AMD EPYC).", "BoltzTraP2, band interpolation and Boltzmann transport, 3 runs (6 atoms, 5 bands): from 10 s (290 irreducible k-points) to 11 s (619 irreducible k-points) on 4 vCPUs (AMD EPYC), summing to 32 s.", "Together these used 8.0 vCPU-minutes."]}}